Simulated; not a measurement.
{"formula": "V2O3(OH)3", "space_group": "P-1", "property": "effective masses", "method": {"name": "r²SCAN+U without spin–orbit coupling or phonons, as the bare bands' conductivity masses, averaged over each edge's carriers at 300 K", "program": "The DFT code and BoltzTraP2 26.3.1"}, "notes": ["The layers lie in the ac plane.", "A carrier's mass is the harmonic mean over directions.", "The distance to the next band is the least at one k-point, among the states within 0.1 eV of the edge.", "A density-of-states mass is that of one band with both spins which would hold as many carriers.", "The moments are held in their order, which a real crystal may have lost at 300 K. Another order, even of nearly the same energy, can halve or double a heavy mass.", "Values are capped at 50 mₑ. A heavier mass is only rough, and the interpolation's noise can make it far too light.", "These masses can depend strongly on the U, and with the same U two codes differed by a quarter in one of our tests. Real carriers in such a crystal may hop as small polarons, which are left out.", "Coordinates of k are in the reciprocal axes of the conventional cell.", "The remaining notes are on the crystal's structure and ground state.", "r²SCAN+U can choose the wrong magnetic order, or give one to a crystal that really has none.", "A U can give moments to a compound with one d electron that really has none, as it does the metal SrVO₃, and VO₂, whose ions really pair.", "With a U, an order of the d orbitals can distort a crystal far more than it really does."], "caution": "Some of these results are doubtful; see the notes after them.", "values": {"electron_mass_mₑ": 48, "electron_masses_by_direction_mₑ": {"at 12° from [1−10]": 23, "at 17° from [110]": "over 50", "at 2° from the normal to the ab plane": "over 50"}, "electron_mass_within_layers_mₑ": "over 50", "electron_density_of_states_mass_mₑ": 8.4, "effective_density_of_conduction_states_at_300_K_per_cm3": 6.2e+20, "conduction_bottom_at": "zone-boundary point k = (0.5, 0, −0.5)", "distance_to_the_next_conduction_band_of_its_spin_eV": 0.02, "distance_to_the_conduction_bottom_of_the_other_spin_eV": 0.18, "hole_mass_mₑ": 44, "hole_masses_by_direction_mₑ": {"along c": 16, "at 3° from a": "over 50", "at 3° from the normal to the ac plane": "over 50"}, "hole_mass_within_layers_mₑ": 30, "hole_density_of_states_mass_mₑ": 8.6, "effective_density_of_valence_states_at_300_K_per_cm3": 6.3e+20, "valence_top_at": "zone-boundary point k = (0, 0.5, 0.5)", "distance_to_the_next_valence_band_of_its_spin_eV": 0.03, "distance_to_the_valence_top_of_the_other_spin_eV": 0.07}, "structure": {"cell": {"a": 9.034, "b": 9.848, "c": 10.194, "alpha": 77.94, "beta": 89.32, "gamma": 81.71}, "sites": [["V", "2i", 0.0751, 0.4964, 0.1163], ["V", "2i", 0.0895, 0.4855, 0.6136], ["V", "2i", 0.1485, 0.975, 0.2569], ["V", "2i", 0.1646, 0.9695, 0.7661], ["V", "2i", 0.3447, 0.0287, 0.4822], ["V", "2i", 0.3486, 0.0223, 0.9907], ["V", "2i", 0.4117, 0.5118, 0.1329], ["V", "2i", 0.4168, 0.5138, 0.6345], ["O", "2i", 0.0078, 0.8929, 0.7163], ["O", "2i", 0.0113, 0.8879, 0.216], ["O", "2i", 0.0346, 0.6099, 0.7537], ["O", "2i", 0.0367, 0.6114, 0.2509], ["O", "2i", 0.0717, 0.3896, 0.9934], ["O", "2i", 0.077, 0.3862, 0.4979], ["O", "2i", 0.1828, 0.1071, 0.0827], ["O", "2i", 0.1853, 0.1055, 0.576], ["O", "2i", 0.2002, 0.8739, 0.9164], ["O", "2i", 0.2132, 0.8935, 0.4111], ["O", "2i", 0.2262, 0.6073, 0.0408], ["O", "2i", 0.232, 0.6107, 0.5439], ["O", "2i", 0.26, 0.3934, 0.2006], ["O", "2i", 0.2692, 0.3917, 0.71], ["O", "2i", 0.2828, 0.101, 0.8321], ["O", "2i", 0.301, 0.1252, 0.3337], ["O", "2i", 0.3134, 0.8845, 0.6737], ["O", "2i", 0.3152, 0.8913, 0.1655], ["O", "2i", 0.4198, 0.6127, 0.2499], ["O", "2i", 0.4273, 0.6159, 0.7507], ["O", "2i", 0.4614, 0.3894, 0.5011], ["O", "2i", 0.4609, 0.3915, 0.998], ["O", "2i", 0.4868, 0.1148, 0.0308], ["O", "2i", 0.4894, 0.1056, 0.5396], ["H", "2i", 0.0207, 0.7127, 0.7346], ["H", "2i", 0.0261, 0.714, 0.2305], ["H", "2i", 0.1386, 0.2033, 0.5425], ["H", "2i", 0.1395, 0.2058, 0.053], ["H", "2i", 0.2078, 0.7063, 0.9957], ["H", "2i", 0.2149, 0.7063, 0.4913], ["H", "2i", 0.2773, 0.299, 0.2567], ["H", "2i", 0.2853, 0.2945, 0.7584], ["H", "2i", 0.3625, 0.786, 0.7087], ["H", "2i", 0.3627, 0.7934, 0.1997], ["H", "2i", 0.4727, 0.2893, 0.019], ["H", "2i", 0.4776, 0.2872, 0.5249]], "relaxed_in": "r²SCAN+U (U = 1 eV on V)", "starting_structure": "a calculated one from the Alexandria database"}, "ground_state": {"method": "r²SCAN+U", "program": "dft", "energy_above_hull_meV_per_atom": 46, "magnetic_order": "ferrimagnetic", "kind_of_order_is_decided_in_this_method": false}, "notes_on_the_results": {"notes": ["Electrons, whose edge lies at the zone-boundary point k = (0.5, 0, −0.5): 23.2 mₑ at 12° from [1−10], 56 at 17° from [110] and 490 at 2° from the normal to the ab plane, with a harmonic mean of 47.5. Within the layers the mass runs from 43.8 mₑ at 4° from a to 290 at 3° from c, with a harmonic mean of 76, or 46.7 with the heavier counted as 50. Their density-of-states mass, that of one band with both spins which would hold as many carriers as all their valleys do, is 8.44 mₑ. At the edge's own wavevector, the next band of its spin lies 0.06 eV higher. Among the states within 0.1 eV of the edge, that vertical distance falls to about 0.02 eV. The other spin's edge lies about 0.18 eV higher.", "The valence band comes within 0.02 eV of its top at the zone-boundary point k = (0.5, 0, −0.5) too.", "Holes, whose edge lies at the zone-boundary point k = (0, 0.5, 0.5): 15.8 mₑ along c, 340 at 3° from a and 610 at 3° from the normal to the ac plane, with a harmonic mean of 44.1. Within the layers the mass runs from 15.8 mₑ along c to 340 along a, with a harmonic mean of 30.1, or 24.0 with the heavier counted as 50. Their band comes within 0.02 eV of that edge at the zone-boundary point k = (0.5, 0, −0.5), where the gap counts as direct. Their density-of-states mass, that of one band with both spins which would hold as many carriers as all their valleys do, is 8.62 mₑ. At the edge's own wavevector, the next band of its spin lies 0.13 eV lower. Among the states within 0.1 eV of the edge, that vertical distance falls to about 0.03 eV. The other spin's edge lies about 0.07 eV lower.", "HSE06 puts the conduction bottom at zone-boundary point k = (0.5, 0, 0), so the electrons' masses may differ from these.", "HSE06 puts the valence top at zone-boundary point k = (0.5, 0, 0), so the holes' masses may differ from these.", "The gap of these bands, 0.37 eV, is well under HSE06's, 1.41, but HSE06 can overstate the gaps of such compounds, so either may be the nearer.", "The real crystal may be a metal, without these band edges.", "The remaining notes are on the crystal's structure and ground state.", "The crystal's relaxation began in space group C2/c with 22 atoms in the primitive cell, and didn't keep that symmetry.", "Another structure of this formula, one from Alexandria in space group Cc, lies 9 meV per atom below the crystal.", "Against the structure on which the magnetic orders were first compared, the lowest one's relaxation strains the crystal by up to 1.1% and shifts atoms by up to 0.17 Å."], "on_the_method": {"known_error": "We have no test on magnets or on bands as narrow as its electrons' and holes', whose masses depend strongly on the functional and the U, and whose real carriers often hop as small polarons."}}, "run_times": {"this_property": ["r²SCAN+U single point with band energies, 6 runs (88 atoms, 144 k-points, spin-polarised): from 6.2 min (bands at 36 k-points) to 14 min (bands at 160 k-points) on 16 vCPUs (Intel Xeon), summing to 64 min.", "BoltzTraP2, band interpolation and Boltzmann transport (88 atoms, 21 bands, 184 irreducible k-points): 5 s on 4 vCPUs (AMD EPYC).", "Together these used 17 vCPU-hours."]}}